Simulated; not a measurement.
{"formula": "Ba3Ag9In2", "space_group": "Immm", "property": "plasma frequency and Fermi velocity", "method": {"name": "r²SCAN", "program": "The DFT code and BoltzTraP2 26.3.1", "known_error": "In our tests on 28 metals, its plasma frequencies missed the measured ones by 13% in the median and were mostly too high, most of all in the magnets Fe and FeSn, at 1.7 and 2.6 times the measured."}, "notes": ["BoltzTraP2 interpolated the bands from 5940 irreducible k-points. The sums over the Fermi surface are at 300 K, without spin–orbit coupling. The plasma frequency is Drude's, unscreened. All electrons are taken to have one mean free path λ, which isn't calculated. Correlations that make electrons heavier are left out."], "structure": {"cell": {"a": 4.876, "b": 9.845, "c": 14.606}, "sites": [["Ba", "2a", 0, 0, 0], ["Ba", "4i", 0, 0, 0.2927], ["Ag", "2d", 0.5, 0, 0.5], ["Ag", "8l", 0, 0.2862, 0.1323], ["Ag", "8l", 0, 0.3535, 0.3361], ["In", "4h", 0, 0.1897, 0.5]], "relaxed_in": "r²SCAN", "starting_structure": "a calculated one from the Alexandria database"}, "values": {"plasma_frequency_eV": 3.4, "rms_fermi_velocity_1e5_m_per_s": 4.88, "resistivity_times_mean_free_path_1e-16_ohm_m2": 22.7, "lowest_plasma_frequency_eV": 3.2, "highest_plasma_frequency_eV": 3.66, "resistivity_times_mean_free_path_along_best_axis_1e-16_ohm_m2": 20.7, "resistivity_times_mean_free_path_along_worst_axis_1e-16_ohm_m2": 24.2}, "ground_state": {"method": "r²SCAN", "program": "dft", "energy_above_hull_meV_per_atom": 53, "magnetic_order": "none"}, "notes_on_the_results": {"notes": ["The plasma frequency is 3.66 eV along a, 3.31 along c and 3.20 along b, with a root mean square of 3.40. On their own k-mesh, these sums have 0.46 states per eV and atom at the Fermi level.", "The resistivity times λ is 20.7 × 10⁻¹⁶ Ω m² along a, 23.6 along c and 24.2 along b, with a harmonic mean of 22.7."]}, "run_times": {"this_property": ["r²SCAN single point with band energies, 22 runs (14 atoms, 135 k-points): from 24 s (bands at 674 k-points) to 2.2 min (bands at 320 k-points) on 16 vCPUs, summing to 28 min.", "BoltzTraP2, band interpolation and Boltzmann transport, 5 runs (14 atoms, 8 bands): from 5 s (54 irreducible k-points) to 27 s (2,022 irreducible k-points) on 4 vCPUs (AMD EPYC), summing to 50 s.", "BoltzTraP2, band interpolation and Boltzmann transport (14 atoms, 8 bands, 5,940 irreducible k-points): 2.0 min on 32 vCPUs (AMD EPYC).", "Together these used 8.5 vCPU-hours."]}}